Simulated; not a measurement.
{"formula": "Ho2Te5O13", "space_group": "P-1", "property": "orbital make-up of the electronic states", "method": {"name": "r²SCAN+rVV10, with Löwdin's projections of the states", "program": "our DFT code", "known_error": "In our tests on 61 crystals, our DFT code and VASP agreed within 0.05 eV on a centre and 1 point on a share nine times in ten, but another choice of orbitals often changes a share by 10 to 60% of itself, and typically moves a centre by 0.1 eV, or by 0.3 for an early metal's d and 0.7 for a metal's p."}, "notes": ["Our DFT code projects the states on free atoms' orbitals, made orthogonal by Löwdin's method, and our own script averages over energy, so counts and shares are approximate.", "A shell's centre is the mean energy of the middle 80% of its filled states, over all its element's atoms, and its marks are the means around their 10% and 90% points. Its count includes its share of the bonds, so a formally empty shell has one too.", "What a shell has below the lowest energy that is counted, as in the 2s bands of N, O and F, is left out, so its count can be short.", "Energies are from the valence-band top, and states are counted down to −12 eV, or −17 for Te 5s. A shell may have gaps between its marks, so its centre is a mean and needn't be a level. Weight in a distant band can pull a mark far out, and the centre too.", "The shares of the highest filled and the lowest empty state are means over any states that are degenerate with them. Those within 0.3 eV can differ, since a flatter band nearby can outweigh that state.", "The rest of the states lies in shells that aren't named, such as most elements' outer s, or in no orbital, as between the atoms. Most metals' empty p shells aren't projected on, so their neighbours' counts and shares take in part of that weight.", "The d shell of Ho is wide enough to take in part of the neighbours' states, so its weight in the filled states can be too high.", "These states are calculated without spin–orbit coupling, which would split Te 5p.", "The remaining notes are on the crystal's structure and ground state.", "Ho is calculated as trivalent, with its 4f electrons held in the core, so their moment and levels are left out. Its PAW file is pslibrary's, regenerated with an added f projector that was set by agreement with VASP.", "The gap in r²SCAN+rVV10 is usually too narrow, but the 4f levels that are left out, above all Pr's and Tb's, can really lie inside a wide gap, and make the real one narrower still.", "The ground state's values with spin–orbit coupling are our DFT code's without it, plus the changes that VASP finds in r²SCAN, since our DFT code can't add it with our PAW files that hold 4f electrons in the core."], "values": {"filled_shells": {"Ho 5d": {"electrons_per_atom": 1.2, "centre_eV": -3.37, "lower_mark_eV": -6.2, "upper_mark_eV": -1.4}, "Te 5s": {"electrons_per_atom": 1.4, "centre_eV": -8.05, "lower_mark_eV": -10.7, "upper_mark_eV": -0.8}, "Te 5p": {"electrons_per_atom": 1.9, "centre_eV": -4.27, "lower_mark_eV": -6.4, "upper_mark_eV": -1.1}, "O 2p": {"electrons_per_atom": 5.0, "centre_eV": -2.7, "lower_mark_eV": -6.0, "upper_mark_eV": -0.9}}, "shares_within_0.3_eV_of_the_valence_band_top_percent": {"O 2p": 63, "Te 5p": 18, "Te 5s": 15, "Ho 5d": 2, "the rest": 3}, "shares_within_0.3_eV_of_the_conduction_band_bottom_percent": {"Te 5p": 62, "O 2p": 17, "Ho 5d": 4, "Te 5s": 1, "the rest": 16}, "shares_of_the_highest_filled_state_percent": {"O 2p": 66, "Te 5p": 16, "Te 5s": 14, "Ho 5d": 1, "the rest": 3}, "shares_of_the_lowest_empty_state_percent": {"Te 5p": 63, "O 2p": 15, "Ho 5d": 4, "Te 5s": 1, "the rest": 17}}, "structure": {"cell": {"a": 6.902, "b": 8.561, "c": 10.459, "alpha": 88.79, "beta": 86.68, "gamma": 74.96}, "sites": [["Ho", "2i", 0.0028, 0.2648, 0.2634], ["Ho", "2i", 0.4477, 0.4714, 0.3203], ["Te", "2i", 0.1248, 0.3468, 0.6065], ["Te", "2i", 0.1565, 0.8056, 0.1355], ["Te", "2i", 0.2737, 0.395, 0.9813], ["Te", "2i", 0.2916, 0.8808, 0.4706], ["Te", "2i", 0.4332, 0.9043, 0.8036], ["O", "2i", 0.0452, 0.35, 0.0637], ["O", "2i", 0.0599, 0.8196, 0.533], ["O", "2i", 0.0616, 0.0177, 0.1924], ["O", "2i", 0.0629, 0.2682, 0.7804], ["O", "2i", 0.1229, 0.4903, 0.394], ["O", "2i", 0.2359, 0.4959, 0.6844], ["O", "2i", 0.3113, 0.7342, 0.7907], ["O", "2i", 0.3317, 0.7411, 0.269], ["O", "2i", 0.3324, 0.2241, 0.2779], ["O", "2i", 0.3359, 0.5138, 0.1151], ["O", "2i", 0.3422, 0.9841, 0.6246], ["O", "2i", 0.4602, 0.1925, 0.0173], ["O", "2i", 0.4656, 0.6726, 0.4969]], "relaxed_in": "r²SCAN+rVV10", "starting_structure": "a measured one from the Crystallography Open Database"}, "ground_state": {"method": "r²SCAN+rVV10", "program": "our DFT code", "energy_above_hull_meV_per_atom": 6, "magnetic_order_without_4f_moments": "none"}, "run_times": {"this_property": ["Our DFT code, r²SCAN+rVV10 single point with density of states (40 atoms, 36 k-points, 378-point k-mesh for the density of states): 3.7 min on 16 vCPUs (AMD EPYC)."]}}